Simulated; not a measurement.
{"series": "Core levels after adsorption of acetone on the metals, nitrides and oxides that meet in selective deposition", "what_changes": "the surface", "about": "These values are gathered from the members' own records, and the series may have further members that aren't given here. A pair of members is compared in the methods that have both. The methods disagree on it if two put it in opposite orders, each by more than any stated margin, and it's otherwise too close to tell if one is within that margin. Signs are counted likewise. A percentage is null where the mean size is within the margin. Agreement between methods doesn't show that they're right.", "quantities": [{"quantity": "O 1s binding energy from the Fermi level, in eV", "methods_and_checks": ["Plane-wave PAW DFT in VASP 6.6.1, as the difference of total energies with and without a core hole, corrected on a surface for the hole's periodic images. Each functional takes the same structure, which r²SCAN+rVV10 in our DFT code relaxed, mostly from a learned potential's proposal. Each element's binding energies are tied to one measured line, so the functionals' agreement on their size shows little, and it's their changes between members that test them. The runs have a frozen core, and on our test molecules r²SCAN's 2p shifts of Al, Si, P and S were on average 6 to 7% larger than all-electron PySCF's, by up to 0.6 eV, and some metals' were off by as large a share or more. A small shift whose initial- and final-state parts nearly cancel can be off by a larger one. A member with unlike atoms of an element gives the sort that its note names. Unless the quantity names an element, that atom can be of another element from one member to the next, as the one that binds comes first. Outside metals each face has its own zero, its vacuum level, so a change of binding energy between faces includes that of their potentials, and spectra wouldn't show it as it stands. Members can differ in their site and coverage, and their own records have the known errors."], "members": [{"member": "bare Cu(111)", "note": "1s of O in acetone, bonded to C, and to Cu of the surface", "r²SCAN": 531.86, "RPBE": 531.72, "PBEsol": 531.86}, {"member": "bare Co(0001)", "note": "1s of O in acetone, bonded to C, and to 3 Co of the surface", "r²SCAN": 531.39, "RPBE": 531.46, "PBEsol": 531.66}, {"member": "bare Ru(0001)", "note": "1s of O in acetone, bonded to C, and to 3 Ru of the surface", "r²SCAN": 531.54, "RPBE": 531.57, "PBEsol": 531.79}, {"member": "Ru(0001), with a quarter layer of O in hcp hollows (2×2)", "note": "1s of O in acetone, bonded to C, and to Ru of the surface", "r²SCAN": 531.96, "RPBE": 531.84, "PBEsol": 532.0}, {"member": "bare Mo(110)", "note": "1s of O in acetone, bonded to C, and to 3 Mo of the surface", "r²SCAN": 531.79, "RPBE": 531.83, "PBEsol": 532.04}, {"member": "Mo(110), with half a layer of O in threefold hollows (2×1)", "note": "1s of O in acetone, bonded to C, and to 2 Mo of the surface", "r²SCAN": 532.66, "RPBE": 532.53, "PBEsol": 532.73}, {"member": "bare W(110)", "note": "1s of O in acetone, bonded to C, and to 3 W of the surface; its sort is unchecked against measurements", "r²SCAN": 531.82, "RPBE": 531.87, "PBEsol": 532.07}, {"member": "bare TiN(100)", "note": "1s of O in acetone, bonded to C, and to Ti of the surface; its sort is unchecked against measurements", "r²SCAN": 530.47, "RPBE": 530.44, "PBEsol": 530.56}], "agreement": {"margin": 0.1, "all methods": {"on_each_member's_sign": {"agree": 8, "disagree": 0}, "on_each_pair's_order": {"agree": 21, "disagree": 0, "too_close_to_tell": 7}}, "RPBE against r²SCAN": {"on_each_member's_sign": {"agree": 8, "disagree": 0}, "on_each_pair's_order": {"agree": 22, "disagree": 0, "too_close_to_tell": 6}, "mean_difference": -0.0287, "mean_absolute_difference_as_percent_of_the_mean_size": 0.0, "mean_absolute_difference_in_changes_between_members_as_percent_of_their_mean_size": 15.2}, "PBEsol against r²SCAN": {"on_each_member's_sign": {"agree": 8, "disagree": 0}, "on_each_pair's_order": {"agree": 21, "disagree": 0, "too_close_to_tell": 7}, "mean_difference": 0.152, "mean_absolute_difference_as_percent_of_the_mean_size": 0.0, "mean_absolute_difference_in_changes_between_members_as_percent_of_their_mean_size": 19.0}}}, {"quantity": "shift from free acetone's O bonded to C, in eV", "methods_and_checks": ["Plane-wave PAW DFT in VASP 6.6.1, as the difference of total energies with and without a core hole, corrected on a surface for the hole's periodic images. Each functional takes the same structure, which r²SCAN+rVV10 in our DFT code relaxed, mostly from a learned potential's proposal. Each element's binding energies are tied to one measured line, so the functionals' agreement on their size shows little, and it's their changes between members that test them. The runs have a frozen core, and on our test molecules r²SCAN's 2p shifts of Al, Si, P and S were on average 6 to 7% larger than all-electron PySCF's, by up to 0.6 eV, and some metals' were off by as large a share or more. A small shift whose initial- and final-state parts nearly cancel can be off by a larger one. A member with unlike atoms of an element gives the sort that its note names. Unless the quantity names an element, that atom can be of another element from one member to the next, as the one that binds comes first. Outside metals each face has its own zero, its vacuum level, so a change of binding energy between faces includes that of their potentials, and spectra wouldn't show it as it stands. Members can differ in their site and coverage, and their own records have the known errors."], "members": [{"member": "bare Cu(111)", "note": "1s of O in acetone, bonded to C, and to Cu of the surface; counted from free acetone's O bonded to C", "r²SCAN": -1.07, "RPBE": -1.42, "PBEsol": -1.11}, {"member": "bare Co(0001)", "note": "1s of O in acetone, bonded to C, and to 3 Co of the surface; counted from free acetone's O bonded to C", "r²SCAN": -1.38, "RPBE": -1.51, "PBEsol": -1.12}, {"member": "bare Ru(0001)", "note": "1s of O in acetone, bonded to C, and to 3 Ru of the surface; counted from free acetone's O bonded to C", "r²SCAN": -1.19, "RPBE": -1.31, "PBEsol": -0.93}, {"member": "Ru(0001), with a quarter layer of O in hcp hollows (2×2)", "note": "1s of O in acetone, bonded to C, and to Ru of the surface; counted from free acetone's O bonded to C", "r²SCAN": -0.61, "RPBE": -0.89, "PBEsol": -0.59}, {"member": "bare Mo(110)", "note": "1s of O in acetone, bonded to C, and to 3 Mo of the surface; counted from free acetone's O bonded to C", "r²SCAN": -1.35, "RPBE": -1.47, "PBEsol": -1.1}, {"member": "Mo(110), with half a layer of O in threefold hollows (2×1)", "note": "1s of O in acetone, bonded to C, and to 2 Mo of the surface; counted from free acetone's O bonded to C", "r²SCAN": -0.02, "RPBE": -0.32, "PBEsol": 0.01}, {"member": "bare W(110)", "note": "1s of O in acetone, bonded to C, and to 3 W of the surface; counted from free acetone's O bonded to C; its sort is unchecked against measurements", "r²SCAN": -1.05, "RPBE": -1.19, "PBEsol": -0.89}, {"member": "bare TiN(100)", "note": "1s of O in acetone, bonded to C, and to Ti of the surface; counted from free acetone's O bonded to C; its sort is unchecked against measurements", "r²SCAN": -4.6, "RPBE": -4.68, "PBEsol": -4.42}, {"member": "hydroxylated monoclinic HfO₂(-111), with 2.3 terminal OH and 2.3 bridging OH per nm²", "note": "1s of O in acetone, bonded to C, and to Hf of the surface; counted from free acetone's O bonded to C; its sort is unchecked against measurements", "r²SCAN": -1.76, "HSE06": -1.8, "PBEsol": -1.78}, {"member": "amorphous SiO₂ with 4.1 OH per nm²", "note": "1s of O in acetone (which has no bond to the surface), bonded to C; counted from free acetone's O bonded to C; its sort is unchecked against measurements", "r²SCAN": 0.76, "HSE06": 0.74, "PBEsol": 0.72}, {"member": "α-cristobalite SiO₂(101) with 4.9 single silanols per nm²", "note": "1s of O in acetone (which has no bond to the surface), bonded to C; counted from free acetone's O bonded to C; its sort is unchecked against measurements", "r²SCAN": 0.62, "HSE06": 0.6, "PBEsol": 0.58}], "agreement": {"margin": 0.1, "all methods": {"on_each_member's_sign": {"agree": 10, "disagree": 0, "too_close_to_tell": 1}, "on_each_pair's_order": {"agree": 49, "disagree": 1, "too_close_to_tell": 5}}, "PBEsol against r²SCAN": {"on_each_member's_sign": {"agree": 10, "disagree": 0, "too_close_to_tell": 1}, "on_each_pair's_order": {"agree": 49, "disagree": 1, "too_close_to_tell": 5}, "mean_difference": 0.0927, "mean_absolute_difference_as_percent_of_the_mean_size": 9.0, "mean_absolute_difference_in_changes_between_members_as_percent_of_their_mean_size": 9.8}, "RPBE against r²SCAN": {"on_each_member's_sign": {"agree": 7, "disagree": 0, "too_close_to_tell": 1}, "on_each_pair's_order": {"agree": 23, "disagree": 1, "too_close_to_tell": 4}, "mean_difference": -0.19, "mean_absolute_difference_as_percent_of_the_mean_size": 13.5, "mean_absolute_difference_in_changes_between_members_as_percent_of_their_mean_size": 8.9}, "HSE06 against r²SCAN": {"on_each_member's_sign": {"agree": 3, "disagree": 0}, "on_each_pair's_order": {"agree": 3, "disagree": 0}, "mean_difference": -0.0267, "mean_absolute_difference_as_percent_of_the_mean_size": 2.5, "mean_absolute_difference_in_changes_between_members_as_percent_of_their_mean_size": 0.8}}}, {"quantity": "C 1s binding energy from the Fermi level, in eV", "methods_and_checks": ["Plane-wave PAW DFT in VASP 6.6.1, as the difference of total energies with and without a core hole, corrected on a surface for the hole's periodic images. Each functional takes the same structure, which r²SCAN+rVV10 in our DFT code relaxed, mostly from a learned potential's proposal. Each element's binding energies are tied to one measured line, so the functionals' agreement on their size shows little, and it's their changes between members that test them. The runs have a frozen core, and on our test molecules r²SCAN's 2p shifts of Al, Si, P and S were on average 6 to 7% larger than all-electron PySCF's, by up to 0.6 eV, and some metals' were off by as large a share or more. A small shift whose initial- and final-state parts nearly cancel can be off by a larger one. A member with unlike atoms of an element gives the sort that its note names. Unless the quantity names an element, that atom can be of another element from one member to the next, as the one that binds comes first. Outside metals each face has its own zero, its vacuum level, so a change of binding energy between faces includes that of their potentials, and spectra wouldn't show it as it stands. Members can differ in their site and coverage, and their own records have the known errors."], "members": [{"member": "bare Cu(111)", "note": "1s of C in acetone, bonded to O and 2 C", "r²SCAN": 286.06, "RPBE": 285.88, "PBEsol": 286.06}, {"member": "bare Co(0001)", "note": "1s of C in acetone, bonded to O and 2 C, and to Co of the surface", "r²SCAN": 284.95, "RPBE": 285.05, "PBEsol": 285.24}, {"member": "bare Ru(0001)", "note": "1s of C in acetone, bonded to O and 2 C, and to Ru of the surface", "r²SCAN": 285.19, "RPBE": 285.19, "PBEsol": 285.35}, {"member": "Ru(0001), with a quarter layer of O in hcp hollows (2×2)", "note": "1s of C in acetone, bonded to O and 2 C", "r²SCAN": 285.89, "RPBE": 285.71, "PBEsol": 285.89}, {"member": "bare Mo(110)", "note": "1s of C in acetone, bonded to O and 2 C, and to Mo of the surface", "r²SCAN": 285.11, "RPBE": 285.12, "PBEsol": 285.27}, {"member": "Mo(110), with half a layer of O in threefold hollows (2×1)", "note": "1s of C in acetone, bonded to O and 2 C", "r²SCAN": 285.59, "RPBE": 285.43, "PBEsol": 285.66}, {"member": "bare W(110)", "note": "1s of C in acetone, bonded to O and 2 C, and to W of the surface; its sort is unchecked against measurements", "r²SCAN": 285.09, "RPBE": 285.12, "PBEsol": 285.27}, {"member": "bare TiN(100)", "note": "1s of C in acetone, bonded to O and 2 C, and to Ti of the surface; its sort is unchecked against measurements", "r²SCAN": 284.73, "RPBE": 284.7, "PBEsol": 284.82}], "agreement": {"margin": 0.1, "all methods": {"on_each_member's_sign": {"agree": 8, "disagree": 0}, "on_each_pair's_order": {"agree": 23, "disagree": 0, "too_close_to_tell": 5}}, "RPBE against r²SCAN": {"on_each_member's_sign": {"agree": 8, "disagree": 0}, "on_each_pair's_order": {"agree": 23, "disagree": 0, "too_close_to_tell": 5}, "mean_difference": -0.0512, "mean_absolute_difference_as_percent_of_the_mean_size": 0.0, "mean_absolute_difference_in_changes_between_members_as_percent_of_their_mean_size": 22.8}, "PBEsol against r²SCAN": {"on_each_member's_sign": {"agree": 8, "disagree": 0}, "on_each_pair's_order": {"agree": 23, "disagree": 0, "too_close_to_tell": 5}, "mean_difference": 0.119, "mean_absolute_difference_as_percent_of_the_mean_size": 0.0, "mean_absolute_difference_in_changes_between_members_as_percent_of_their_mean_size": 21.0}}}, {"quantity": "shift from free acetone's C bonded to O and 2 C, in eV", "methods_and_checks": ["Plane-wave PAW DFT in VASP 6.6.1, as the difference of total energies with and without a core hole, corrected on a surface for the hole's periodic images. Each functional takes the same structure, which r²SCAN+rVV10 in our DFT code relaxed, mostly from a learned potential's proposal. Each element's binding energies are tied to one measured line, so the functionals' agreement on their size shows little, and it's their changes between members that test them. The runs have a frozen core, and on our test molecules r²SCAN's 2p shifts of Al, Si, P and S were on average 6 to 7% larger than all-electron PySCF's, by up to 0.6 eV, and some metals' were off by as large a share or more. A small shift whose initial- and final-state parts nearly cancel can be off by a larger one. A member with unlike atoms of an element gives the sort that its note names. Unless the quantity names an element, that atom can be of another element from one member to the next, as the one that binds comes first. Outside metals each face has its own zero, its vacuum level, so a change of binding energy between faces includes that of their potentials, and spectra wouldn't show it as it stands. Members can differ in their site and coverage, and their own records have the known errors."], "members": [{"member": "bare Cu(111)", "note": "1s of C in acetone, bonded to O and 2 C; counted from free acetone's C bonded to O and 2 C", "r²SCAN": -2.79, "RPBE": -3.01, "PBEsol": -2.71}, {"member": "bare Co(0001)", "note": "1s of C in acetone, bonded to O and 2 C, and to Co of the surface; counted from free acetone's C bonded to O and 2 C", "r²SCAN": -3.74, "RPBE": -3.67, "PBEsol": -3.36}, {"member": "bare Ru(0001)", "note": "1s of C in acetone, bonded to O and 2 C, and to Ru of the surface; counted from free acetone's C bonded to O and 2 C", "r²SCAN": -3.47, "RPBE": -3.44, "PBEsol": -3.17}, {"member": "Ru(0001), with a quarter layer of O in hcp hollows (2×2)", "note": "1s of C in acetone, bonded to O and 2 C; counted from free acetone's C bonded to O and 2 C", "r²SCAN": -2.6, "RPBE": -2.77, "PBEsol": -2.5}, {"member": "bare Mo(110)", "note": "1s of C in acetone, bonded to O and 2 C, and to Mo of the surface; counted from free acetone's C bonded to O and 2 C", "r²SCAN": -3.96, "RPBE": -3.93, "PBEsol": -3.69}, {"member": "Mo(110), with half a layer of O in threefold hollows (2×1)", "note": "1s of C in acetone, bonded to O and 2 C; counted from free acetone's C bonded to O and 2 C", "r²SCAN": -3.02, "RPBE": -3.16, "PBEsol": -2.89}, {"member": "bare W(110)", "note": "1s of C in acetone, bonded to O and 2 C, and to W of the surface; counted from free acetone's C bonded to O and 2 C; its sort is unchecked against measurements", "r²SCAN": -3.7, "RPBE": -3.7, "PBEsol": -3.51}, {"member": "bare TiN(100)", "note": "1s of C in acetone, bonded to O and 2 C, and to Ti of the surface; counted from free acetone's C bonded to O and 2 C; its sort is unchecked against measurements", "r²SCAN": -6.27, "RPBE": -6.17, "PBEsol": -5.98}, {"member": "hydroxylated monoclinic HfO₂(-111), with 2.3 terminal OH and 2.3 bridging OH per nm²", "note": "1s of C in acetone, bonded to O and 2 C, and to O of the surface; counted from free acetone's C bonded to O and 2 C; its sort is unchecked against measurements", "r²SCAN": -0.52, "HSE06": -0.48, "PBEsol": -0.55}, {"member": "amorphous SiO₂ with 4.1 OH per nm²", "note": "1s of C in acetone (which has no bond to the surface), bonded to O and 2 C; counted from free acetone's C bonded to O and 2 C; its own record has a doubt; its sort is unchecked against measurements. Its energy was slow to settle, probably as electrons drifted into a level that the hole pulls down, so every functional's value may include some or all of that transfer.", "HSE06": 0.59, "PBEsol": 0.45}, {"member": "α-cristobalite SiO₂(101) with 4.9 single silanols per nm²", "note": "1s of C in acetone (which has no bond to the surface), bonded to O and 2 C; counted from free acetone's C bonded to O and 2 C; its own record has a doubt; its sort is unchecked against measurements. Its energy was slow to settle, probably as electrons drifted into a level that the hole pulls down, so every functional's value may include some or all of that transfer.", "HSE06": 0.49, "PBEsol": 0.33}]}, {"quantity": "shift from free acetone's C bonded to 3 H and C, in eV", "methods_and_checks": ["Plane-wave PAW DFT in VASP 6.6.1, as the difference of total energies with and without a core hole, corrected on a surface for the hole's periodic images. Each functional takes the same structure, which r²SCAN+rVV10 in our DFT code relaxed, mostly from a learned potential's proposal. Each element's binding energies are tied to one measured line, so the functionals' agreement on their size shows little, and it's their changes between members that test them. The runs have a frozen core, and on our test molecules r²SCAN's 2p shifts of Al, Si, P and S were on average 6 to 7% larger than all-electron PySCF's, by up to 0.6 eV, and some metals' were off by as large a share or more. A small shift whose initial- and final-state parts nearly cancel can be off by a larger one. A member with unlike atoms of an element gives the sort that its note names. Unless the quantity names an element, that atom can be of another element from one member to the next, as the one that binds comes first. Outside metals each face has its own zero, its vacuum level, so a change of binding energy between faces includes that of their potentials, and spectra wouldn't show it as it stands. Members can differ in their site and coverage, and their own records have the known errors."], "members": [{"member": "bare Cu(111)", "note": "1s of C in acetone, bonded to 3 H and C; counted from free acetone's C bonded to 3 H and C", "r²SCAN": -1.03, "RPBE": -1.26, "PBEsol": -1.1}, {"member": "bare Co(0001)", "note": "1s of C in acetone, bonded to 3 H and C; counted from free acetone's C bonded to 3 H and C", "r²SCAN": -1.64, "RPBE": -1.78, "PBEsol": -1.59}, {"member": "bare Ru(0001)", "note": "1s of C in acetone, bonded to 3 H and C; counted from free acetone's C bonded to 3 H and C", "r²SCAN": -1.67, "RPBE": -1.78, "PBEsol": -1.61}, {"member": "Ru(0001), with a quarter layer of O in hcp hollows (2×2)", "note": "1s of C in acetone, bonded to 3 H and C; counted from free acetone's C bonded to 3 H and C", "r²SCAN": -0.93, "RPBE": -1.09, "PBEsol": -0.96}, {"member": "bare Mo(110)", "note": "1s of C in acetone, bonded to 3 H and C; the mean of 1 at -1.92 and 1 at -1.81 in r²SCAN; counted from free acetone's C bonded to 3 H and C", "r²SCAN": -1.87, "RPBE": -1.97, "PBEsol": -1.8}, {"member": "Mo(110), with half a layer of O in threefold hollows (2×1)", "note": "1s of C in acetone, bonded to 3 H and C; counted from free acetone's C bonded to 3 H and C", "r²SCAN": -0.66, "RPBE": -0.83, "PBEsol": -0.69}, {"member": "bare W(110)", "note": "1s of C in acetone, bonded to 3 H and C; the mean of 1 at -1.74 and 1 at -1.61 in r²SCAN; counted from free acetone's C bonded to 3 H and C; its sort is unchecked against measurements", "r²SCAN": -1.68, "RPBE": -1.81, "PBEsol": -1.69}, {"member": "bare TiN(100)", "note": "1s of C in acetone, bonded to 3 H and C; counted from free acetone's C bonded to 3 H and C; its own record has a doubt; its sort is unchecked against measurements. With a hole in every cell the work function is under 2 eV, so the species probably draws too many electrons.", "r²SCAN": -3.49, "RPBE": -3.54, "PBEsol": -3.41}, {"member": "hydroxylated monoclinic HfO₂(-111), with 2.3 terminal OH and 2.3 bridging OH per nm²", "note": "1s of C in acetone, bonded to 3 H and C; counted from free acetone's C bonded to 3 H and C; its sort is unchecked against measurements", "r²SCAN": -1.17, "HSE06": -1.17, "PBEsol": -1.21}, {"member": "amorphous SiO₂ with 4.1 OH per nm²", "note": "1s of C in acetone (which has no bond to the surface), bonded to 3 H and C; counted from free acetone's C bonded to 3 H and C; its sort is unchecked against measurements", "r²SCAN": -0.08, "HSE06": -0.1, "PBEsol": -0.14}, {"member": "α-cristobalite SiO₂(101) with 4.9 single silanols per nm²", "note": "1s of C in acetone (which has no bond to the surface), bonded to 3 H and C; counted from free acetone's C bonded to 3 H and C; its sort is unchecked against measurements", "r²SCAN": 0.05, "HSE06": 0.04, "PBEsol": -0.01}], "agreement": {"margin": 0.1, "all methods": {"on_each_member's_sign": {"agree": 9, "disagree": 0, "too_close_to_tell": 2}, "on_each_pair's_order": {"agree": 51, "disagree": 0, "too_close_to_tell": 4}}, "PBEsol against r²SCAN": {"on_each_member's_sign": {"agree": 9, "disagree": 0, "too_close_to_tell": 2}, "on_each_pair's_order": {"agree": 51, "disagree": 0, "too_close_to_tell": 4}, "mean_difference": -0.00364, "mean_absolute_difference_as_percent_of_the_mean_size": 3.9, "mean_absolute_difference_in_changes_between_members_as_percent_of_their_mean_size": 6.1}, "RPBE against r²SCAN": {"on_each_member's_sign": {"agree": 8, "disagree": 0}, "on_each_pair's_order": {"agree": 24, "disagree": 0, "too_close_to_tell": 4}, "mean_difference": -0.136, "mean_absolute_difference_as_percent_of_the_mean_size": 8.4, "mean_absolute_difference_in_changes_between_members_as_percent_of_their_mean_size": 6.7}, "HSE06 against r²SCAN": {"on_each_member's_sign": {"agree": 1, "disagree": 0, "too_close_to_tell": 2}, "on_each_pair's_order": {"agree": 3, "disagree": 0}, "mean_difference": -0.01, "mean_absolute_difference_as_percent_of_the_mean_size": 2.3, "mean_absolute_difference_in_changes_between_members_as_percent_of_their_mean_size": 1.6}}}, {"quantity": "shift from the substrate's own line, of a surface atom that the species has changed, in eV", "methods_and_checks": ["Plane-wave PAW DFT in VASP 6.6.1, as the difference of total energies with and without a core hole, corrected on a surface for the hole's periodic images. Each functional takes the same structure, which r²SCAN+rVV10 in our DFT code relaxed, mostly from a learned potential's proposal. Each element's binding energies are tied to one measured line, so the functionals' agreement on their size shows little, and it's their changes between members that test them. The runs have a frozen core, and on our test molecules r²SCAN's 2p shifts of Al, Si, P and S were on average 6 to 7% larger than all-electron PySCF's, by up to 0.6 eV, and some metals' were off by as large a share or more. A small shift whose initial- and final-state parts nearly cancel can be off by a larger one. A member with unlike atoms of an element gives the sort that its note names. Unless the quantity names an element, that atom can be of another element from one member to the next, as the one that binds comes first. Outside metals each face has its own zero, its vacuum level, so a change of binding energy between faces includes that of their potentials, and spectra wouldn't show it as it stands. Members can differ in their site and coverage, and their own records have the known errors."], "members": [{"member": "bare Cu(111)", "note": "2p3/2 of surface Cu bonded to 9 Cu, and to O of the species", "r²SCAN": -0.34, "RPBE": -0.34, "PBEsol": -0.34}, {"member": "bare Co(0001)", "note": "2p3/2 of surface Co bonded to 9 Co, and to C and O of the species; its own record has a doubt", "r²SCAN": -0.01, "RPBE": -0.02, "PBEsol": -0.04}, {"member": "bare Ru(0001)", "note": "3d5/2 of surface Ru bonded to 9 Ru, and to C and O of the species", "r²SCAN": -0.13, "RPBE": -0.12, "PBEsol": -0.12}, {"member": "Ru(0001), with a quarter layer of O in hcp hollows (2×2)", "note": "3d5/2 of surface Ru bonded to 9 Ru, and to O of the species", "r²SCAN": -0.25, "RPBE": -0.22, "PBEsol": -0.19}, {"member": "bare Mo(110)", "note": "3d5/2 of surface Mo bonded to 10 Mo, and to O of the species", "r²SCAN": -0.06, "RPBE": -0.08, "PBEsol": -0.07}, {"member": "Mo(110), with half a layer of O in threefold hollows (2×1)", "note": "3d5/2 of surface Mo bonded to O and 10 Mo, and to O of the species", "r²SCAN": 0.32, "RPBE": 0.28, "PBEsol": 0.28}, {"member": "bare W(110)", "note": "4f7/2 of surface W bonded to 10 W, and to O of the species; its sort is unchecked against measurements", "r²SCAN": -0.06, "RPBE": -0.05, "PBEsol": -0.04}, {"member": "bare TiN(100)", "note": "2p3/2 of surface Ti bonded to 5 N, and to O of the species; its sort is unchecked against measurements", "r²SCAN": 0.79, "RPBE": 0.68, "PBEsol": 0.65}, {"member": "hydroxylated monoclinic HfO₂(-111), with 2.3 terminal OH and 2.3 bridging OH per nm²", "note": "4f7/2 of surface Hf bonded to 6 O, and to O of the species; its sort is unchecked against measurements", "r²SCAN": -0.02, "HSE06": -0.01, "PBEsol": -0.03}], "agreement": {"margin": 0.1, "all methods": {"on_each_member's_sign": {"agree": 5, "disagree": 0, "too_close_to_tell": 4}, "on_each_pair's_order": {"agree": 24, "disagree": 0, "too_close_to_tell": 12}}, "PBEsol against r²SCAN": {"on_each_member's_sign": {"agree": 5, "disagree": 0, "too_close_to_tell": 4}, "on_each_pair's_order": {"agree": 24, "disagree": 0, "too_close_to_tell": 12}, "mean_difference": -0.0156, "mean_absolute_difference_as_percent_of_the_mean_size": 16.2, "mean_absolute_difference_in_changes_between_members_as_percent_of_their_mean_size": 16.4}, "RPBE against r²SCAN": {"on_each_member's_sign": {"agree": 5, "disagree": 0, "too_close_to_tell": 3}, "on_each_pair's_order": {"agree": 20, "disagree": 0, "too_close_to_tell": 8}, "mean_difference": -0.0162, "mean_absolute_difference_as_percent_of_the_mean_size": 11.7, "mean_absolute_difference_in_changes_between_members_as_percent_of_their_mean_size": 12.0}}}, {"quantity": "O 1s binding energy from the clean face's vacuum level, in eV", "methods_and_checks": ["Plane-wave PAW DFT in VASP 6.6.1, as the difference of total energies with and without a core hole, corrected on a surface for the hole's periodic images. Each functional takes the same structure, which r²SCAN+rVV10 in our DFT code relaxed, mostly from a learned potential's proposal. Each element's binding energies are tied to one measured line, so the functionals' agreement on their size shows little, and it's their changes between members that test them. The runs have a frozen core, and on our test molecules r²SCAN's 2p shifts of Al, Si, P and S were on average 6 to 7% larger than all-electron PySCF's, by up to 0.6 eV, and some metals' were off by as large a share or more. A small shift whose initial- and final-state parts nearly cancel can be off by a larger one. A member with unlike atoms of an element gives the sort that its note names. Unless the quantity names an element, that atom can be of another element from one member to the next, as the one that binds comes first. Outside metals each face has its own zero, its vacuum level, so a change of binding energy between faces includes that of their potentials, and spectra wouldn't show it as it stands. Members can differ in their site and coverage, and their own records have the known errors."], "members": [{"member": "hydroxylated monoclinic HfO₂(-111), with 2.3 terminal OH and 2.3 bridging OH per nm²", "note": "1s of O in acetone, bonded to C, and to Hf of the surface; its sort is unchecked against measurements", "r²SCAN": 536.02, "HSE06": 535.99, "PBEsol": 536.11}, {"member": "amorphous SiO₂ with 4.1 OH per nm²", "note": "1s of O in acetone (which has no bond to the surface), bonded to C; its sort is unchecked against measurements", "r²SCAN": 538.54, "HSE06": 538.53, "PBEsol": 538.6}, {"member": "α-cristobalite SiO₂(101) with 4.9 single silanols per nm²", "note": "1s of O in acetone (which has no bond to the surface), bonded to C; its sort is unchecked against measurements", "r²SCAN": 538.4, "HSE06": 538.4, "PBEsol": 538.46}], "agreement": {"margin": 0.1, "all methods": {"on_each_member's_sign": {"agree": 3, "disagree": 0}, "on_each_pair's_order": {"agree": 3, "disagree": 0}}, "HSE06 against r²SCAN": {"on_each_member's_sign": {"agree": 3, "disagree": 0}, "on_each_pair's_order": {"agree": 3, "disagree": 0}, "mean_difference": -0.0133, "mean_absolute_difference_as_percent_of_the_mean_size": 0.0, "mean_absolute_difference_in_changes_between_members_as_percent_of_their_mean_size": 1.2}, "PBEsol against r²SCAN": {"on_each_member's_sign": {"agree": 3, "disagree": 0}, "on_each_pair's_order": {"agree": 3, "disagree": 0}, "mean_difference": 0.07, "mean_absolute_difference_as_percent_of_the_mean_size": 0.0, "mean_absolute_difference_in_changes_between_members_as_percent_of_their_mean_size": 1.2}}}, {"quantity": "C 1s binding energy from the clean face's vacuum level, in eV", "methods_and_checks": ["Plane-wave PAW DFT in VASP 6.6.1, as the difference of total energies with and without a core hole, corrected on a surface for the hole's periodic images. Each functional takes the same structure, which r²SCAN+rVV10 in our DFT code relaxed, mostly from a learned potential's proposal. Each element's binding energies are tied to one measured line, so the functionals' agreement on their size shows little, and it's their changes between members that test them. The runs have a frozen core, and on our test molecules r²SCAN's 2p shifts of Al, Si, P and S were on average 6 to 7% larger than all-electron PySCF's, by up to 0.6 eV, and some metals' were off by as large a share or more. A small shift whose initial- and final-state parts nearly cancel can be off by a larger one. A member with unlike atoms of an element gives the sort that its note names. Unless the quantity names an element, that atom can be of another element from one member to the next, as the one that binds comes first. Outside metals each face has its own zero, its vacuum level, so a change of binding energy between faces includes that of their potentials, and spectra wouldn't show it as it stands. Members can differ in their site and coverage, and their own records have the known errors."], "members": [{"member": "hydroxylated monoclinic HfO₂(-111), with 2.3 terminal OH and 2.3 bridging OH per nm²", "note": "1s of C in acetone, bonded to O and 2 C, and to O of the surface; its sort is unchecked against measurements", "r²SCAN": 293.18, "HSE06": 293.35, "PBEsol": 293.15}, {"member": "amorphous SiO₂ with 4.1 OH per nm²", "note": "1s of C in acetone (which has no bond to the surface), bonded to O and 2 C; its own record has a doubt; its sort is unchecked against measurements. Its energy was slow to settle, probably as electrons drifted into a level that the hole pulls down, so every functional's value may include some or all of that transfer.", "HSE06": 294.43, "PBEsol": 294.15}, {"member": "α-cristobalite SiO₂(101) with 4.9 single silanols per nm²", "note": "1s of C in acetone (which has no bond to the surface), bonded to O and 2 C; its own record has a doubt; its sort is unchecked against measurements. Its energy was slow to settle, probably as electrons drifted into a level that the hole pulls down, so every functional's value may include some or all of that transfer.", "HSE06": 294.32, "PBEsol": 294.03}]}]}